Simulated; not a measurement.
{"formula": "ScAs", "space_group": "Fm-3m", "property": "Seebeck coefficient against doping and temperature", "of": {"carriers": "electrons"}, "method": {"name": "Boltzmann equation at a constant relaxation time, on r²SCAN's bands with spin–orbit coupling", "program": "The DFT code and BoltzTraP2 26.3.1", "known_error": "In our tests on six undoped semimetals at 300 K, it had the wrong sign in four, and missed the measured coefficients by 9 to 177 μV/K. In later tests with the DFT code on ScAs and WSi₂, whose bands overlap by over 1 eV, it had the right signs, and missed their small coefficients by up to 7 μV/K. Our only test on a doped crystal whose bands overlap by over 0.1 eV in r²SCAN was Cu₃SbSe₄, which is really a semiconductor, and there it missed measured coefficients by up to 340 μV/K."}, "notes": ["Each mass is that of one parabolic band with as many electrons and the same conductivity or Seebeck coefficient. Those are of the electrons alone, and count the undoped crystal's own among them.", "While one sign of carrier conducts, the coefficient depends on how the relaxation time changes with energy, and not on its length. The second set of values has scattering in proportion to the density of states, which in doped crystals missed measurements by more, nearly always falling short, and sometimes had the wrong sign. Among undoped semimetals it had the measured sign in CoSi, NbP, NbAs, TaAs and ScAs, but on r²SCAN's bands not in Fe₂VAl.", "Doping only moves the Fermi level in the static crystal's bands, which is crude at 10²¹ per cm³. Phonon drag and polarons are left out, and whether the crystal can be so doped or so heated isn't calculated."], "caution": "Some of these results are doubtful; see the notes after them.", "structure": {"cell": {"a": 5.475}, "sites": [["Sc", "4a", 0, 0, 0], ["As", "4b", 0.5, 0.5, 0.5]], "relaxed_in": "r²SCAN", "starting_structure": "a measured one from the Crystallography Open Database"}, "values": {"net_doping_per_cm3": [1e+18, 1e+19, 1e+20, 1e+21], "seebeck_coefficient_microvolt_per_K": {"300 K": [-5, -5, -5, -8], "600 K": [-10, -10, -10, -15], "900 K": [-14, -14, -15, -22]}, "seebeck_coefficient_with_scattering_by_density_of_states_microvolt_per_K": {"300 K": [-1, -1, -1, -1], "600 K": [-2, -2, -2, -2], "900 K": [-3, -3, -3, -3]}, "conductivity_over_relaxation_time_1e18_per_ohm_m_s": {"300 K": [140, 140, 140, 160], "600 K": [140, 140, 140, 160], "900 K": [140, 140, 140, 160]}, "undoped_seebeck_coefficient_microvolt_per_K": {"300 K": -5, "600 K": -10, "900 K": -14}, "undoped_seebeck_coefficient_with_scattering_by_density_of_states_microvolt_per_K": {"300 K": -1, "600 K": -2, "900 K": -3}, "undoped_conductivity_over_relaxation_time_1e18_per_ohm_m_s": {"300 K": 140, "600 K": 140, "900 K": 140}, "undoped_carriers_of_each_sign_per_cm3": {"300 K": 6.6e+20, "600 K": 6.8e+20, "900 K": 7.1e+20}, "fermi_level_above_the_conduction_band_bottom_eV": {"300 K": [0.41, 0.41, 0.43, 0.59], "600 K": [0.41, 0.41, 0.43, 0.59], "900 K": [0.4, 0.41, 0.42, 0.58]}, "conductivity_mass_in_electron_masses": {"300 K": [0.26, 0.26, 0.27, 0.32], "600 K": [0.27, 0.27, 0.27, 0.32], "900 K": [0.28, 0.28, 0.28, 0.33]}, "seebeck_mass_in_electron_masses": {"300 K": [0.62, 0.62, 0.63, 0.7], "600 K": [0.63, 0.63, 0.64, 0.71], "900 K": [0.65, 0.65, 0.66, 0.72]}, "highest_power_factor_over_relaxation_time_1e10_W_per_m_K2_s": {"300 K": 0.9, "600 K": 3.5, "900 K": 7.5}, "doping_at_that_power_factor_per_cm3": {"300 K": 1e+21, "600 K": 1e+21, "900 K": 1e+21}, "seebeck_coefficient_at_that_power_factor_microvolt_per_K": {"300 K": -8, "600 K": -15, "900 K": -22}, "overlap_of_these_bands_eV": 1.28}, "ground_state": {"method": "r²SCAN", "program": "dft", "energy_above_hull_meV_per_atom": 0, "magnetic_order": "none"}, "notes_on_the_results": {"notes": ["The undoped crystal's own electrons and holes change the coefficient by 10 μV/K or more up to 10²¹ per cm³ at 300 K, up to 10²¹ at 600 K and up to 10²¹ at 900 K, and the second set's often at heavier doping and lower temperature too. Those values hang on the overlap, and on giving electrons and holes the same relaxation time. r²SCAN can close a real gap. HSE06 gives these bands no gap.", "The bands have an overlap of 1.28 eV, against an overlap of 1.16 eV without spin–orbit coupling. A narrow gap or an overlap can change much with the method, and these results with it.", "Within 0.3 eV of their bottom, the conduction bands have minima at X (3 valleys). Valleys with a barrier of under 15 meV between them count as one.", "BoltzTraP2 interpolated the bands from 643 k-points that symmetry leaves distinct, and misses further points in and around the overlap by about 1 meV.", "If the real crystal has a gap, even HSE06 may leave it too narrow or closed, since the structure was relaxed without one, which can move the bonds that set it.", "The undoped values hang on the overlap, and the coefficient above all on the assumption that electrons and holes have the same relaxation time.", "The highest power factor is sought among the dopings of 10¹⁷ to 10²¹ per cm³ that give the coefficient the carriers' own sign, and leave the Fermi level within 0.5 eV of the overlap. At 300, 600 and 900 K it is still rising at one of those limits. At 300, 600 and 900 K its coefficient is under 100 μV/K in size, so the carriers' own conduction of heat would leave a poor thermoelectric."]}, "run_times": {"this_property": ["r²SCAN+SOC single point with band energies, 4 runs (2 atoms, 11×11×11 k-mesh): from 6 s (bands at 45 k-points) to 21 s (bands at 139 k-points) on 4 vCPUs (Intel Xeon), summing to 48 s.", "BoltzTraP2, band interpolation and Boltzmann transport (2 atoms, 8 bands, 643 irreducible k-points): 59 s on 4 vCPUs (AMD EPYC).", "BoltzTraP2, band interpolation and search for valleys (2 atoms, 8 bands, 643 irreducible k-points): 57 s on 4 vCPUs (AMD EPYC).", "Together these used 11 vCPU-minutes."]}}